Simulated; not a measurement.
{"subject": "Diffusion of one Ir adatom on monolayer MoTe₂", "series": ["Adatoms on monolayer MoTe₂, in which the adatom changes", "Ir adatoms on free-standing monolayers, in which the monolayer changes"], "substrate": "The cell has Mo₁₆Te₃₂ and one adatom, in 14.16 × 14.16 Å at 60°, and is 19.1 Å high. The sheet is free-standing, with no atom held, and its unstrained r²SCAN+rVV10 lattice constant is 3.540 Å. The clean slab was relaxed in each semilocal method, also from one random shake, which found nothing lower by over 0.02 eV.", "method": {"r²SCAN+rVV10": "Plane-wave PAW in the DFT code, with a cutoff of 570 eV (the middle of a smooth one), 2 × 2 k-points centred on Γ, Gaussian smearing of 0.01 eV extrapolated to zero, and a dipole correction. Spin is collinear, with a free moment. Each site and saddle is converged to 0.03 eV/Å on DFT's own forces, and each saddle's DFT curvature along its path is negative or nearly zero, unless a doubt says otherwise. Forces had an SCF tolerance of 1e-6 eV an atom, which is looser than the default. Each energy had the default, and the program's search for lower electronic states.", "rev-vdW-DF2": "Converged in the same way at its own lattice constant (-0.0%), with a cutoff of 420 eV. Its points began at r²SCAN+rVV10's, and it had no search of its own for other sites or paths.", "PBEsol": "Converged in the same way at its own lattice constant (-1.4%), with a cutoff of 420 eV. Its points began at r²SCAN+rVV10's, and it had no search of its own for other sites or paths.", "HSE06+D3(BJ)": "Single points on r²SCAN+rVV10's structures, at 420 eV, with the search for lower electronic states. D3 has its published weights, under which its coefficients can jump along a path, so the barriers are HSE06's without it. Only each route's highest saddle was repeated.", "search": "The learned potential PET-MAD-S v1.6.0, corrected to this case's 42 r²SCAN+rVV10 points, proposed the structures. From 8 unlike places it found 2 sites and traced 2 paths between sites. Exchange with the surface's atoms isn't covered. Every energy here is DFT's, but which sites a saddle joins, and the stability of each point in other directions, rest on that corrected potential.", "left_out": "The energies have no zero-point or thermal part, and no spin–orbit coupling. The cell is neutral, and the surface has no defects but those named."}, "known_errors": ["Against 87 measured barriers on flat faces, mostly of metals, r²SCAN+rVV10's median error is 26% (0.08 eV), more often too high than too low, which misses our mark of 20%. Between cases that share an adatom or a substrate and differ by over 0.1 eV, it has the right order in 169 of 186 pairs, with a mean error of 47% of the mean difference. The measurements have errors too, and those of different laboratories sometimes differ severalfold. Only 9 of them aren't on metals (Ge(001), Si(001), TiO2(110), graphene), and there the median error is 31% (0.09 eV), or 26% in PBEsol.", "Against 26 measured adsorption energies of metal atoms, nearly all on metals, r²SCAN+rVV10's median error is 26% (0.53 eV; always guessing the measured median gives 15%), and it binds too strongly in 21. That misses our mark of 10%.", "A harder search from other starts, begun on another potential, was made for 10 random cases of this sort. It changed 1 of 8 barriers by over 0.03 eV (+0.03 eV), and 1 more had a value in only one of the searches. Rearranged structures are only met by chance, and it met one over 0.1 eV below the usual search's lowest in none of those cases. In one its lowest site was 0.4 eV (15%) higher.", "In 5 random cases on sheets, a wider cell changed barriers by a mean of 0.01 eV (2% of their mean size) and at most 0.02 eV, and adsorption energies by a mean of 0.03 eV (1% of their mean size) and at most 0.08 eV. In 1 case the larger cell gave no barrier."], "meanings": "An adsorption energy is from the clean slab and the free atom, and is negative where the atom binds. A barrier for hopping is the highest saddle on the lowest route that was found from the adatom's lowest site to a copy of it, less that site's energy. A structure counts as rearranged, and not as a site, if an atom of the slab has left its place, or if the adatom lies over 2 Å below where it would touch the slab from above (by covalent radii).", "energies_eV": {"barrier for hopping, in the easiest direction": {"r²SCAN+rVV10": 1.16, "rev-vdW-DF2": 1.09, "PBEsol": 1.163, "HSE06": 1.141}, "adsorption energy": {"r²SCAN+rVV10": -3.437, "rev-vdW-DF2": -3.658, "PBEsol": -4.262, "HSE06+D3(BJ)": -3.416}}, "agreement_between_methods": ["The barrier for hopping spans 0.073 eV among these 4 methods, or 6% of their mean size.", "The adsorption energy spans 0.846 eV among these 4 methods, or 23% of their mean size.", "They agree on the sign of each energy that more than one of them gives."], "rates_per_second": {"about": "At 25, 100, 250 and 400 °C, for crossing one copy of that saddle from the site that its barrier counts from, by transition-state theory with no tunnelling or recrossing. The prefactors haven't been checked against measurements, and an error of 0.1 eV in a barrier changes a rate 49-fold at 25 °C and 5.6-fold at 400 °C.", "hopping, in the easiest direction": {"prefactor": "6.2e12, 7.8e12, 1.1e13, 1.4e13 (assumed to be kT/h, so these rates may be tenfold off or more)", "r²SCAN+rVV10": "1.5e-7, 1.7e-3, 7.3e1, 2.9e4", "rev-vdW-DF2": "2.3e-6, 1.5e-2, 3.4e2, 9.7e4", "PBEsol": "1.4e-7, 1.5e-3, 6.8e1, 2.8e4", "HSE06": "3.2e-7, 3.0e-3, 1.1e2, 4.0e4", "fastest_over_slowest": "17, 9.7, 5, 3.5"}}, "routes_in_r²SCAN+rVV10": {"barrier for hopping, in the easiest direction": "Routes of this height span the whole plane. On the corrected potential one of them has 2 moves, of 2.1 and 2.1 Å, and advances by (3.5, 0.0) Å."}, "sites_and_saddles_in_r²SCAN+rVV10": {"lowest site": {"place": "the site above Mo", "nearest_neighbours_A": "3 Te at 2.48, 1 Mo at 2.79", "height_over_the_clean_slab's_outermost_atom_A": 1.1, "most_displaced_atom_of_the_slab": "Te, by 0.27 Å", "adatom's_Bader_charge_e": -0.51, "adatom's_Hirshfeld_moment_muB": 0.46, "cell's_moment_muB": 1.0, "highest_filled_and_lowest_empty_level_at_the_sampled_k_points_from_the_vacuum_eV": {"r²SCAN+rVV10": [-4.81, -4.51], "HSE06+D3(BJ)": [-4.99, -4.16]}, "atoms_around_the_adatom_A": "Ir 0.00 0.00 0.00; Te -1.96 1.17 -0.97; Te 1.96 1.17 -0.97; Te 0.00 -2.26 -1.02; Mo 0.00 -0.01 -2.79; Te -3.54 -2.04 -1.09; Te 3.55 -2.05 -1.09; Te 0.00 4.13 -1.07"}, "saddle of the hop": {"energy_over_the_lowest_site_eV": 1.16, "place": "0.4 Å from a hexagon's centre", "nearest_neighbours_A": "2 Te at 2.46, 1 Te at 2.62", "height_over_the_clean_slab's_outermost_atom_A": 1.32, "most_displaced_atom_of_the_slab": "Te, by 0.29 Å", "adatom's_Bader_charge_e": -0.37, "adatom's_Hirshfeld_moment_muB": 0.7, "cell's_moment_muB": 1.0, "highest_filled_and_lowest_empty_level_at_the_sampled_k_points_from_the_vacuum_eV": {"r²SCAN+rVV10": [-4.72, -4.35], "HSE06+D3(BJ)": [-4.93, -3.98]}, "adatom's_rough_share_of_the_motion_along_the_path": 0.46, "atoms_around_the_adatom_A": "Ir 0.00 0.00 0.00; Te -0.55 2.04 -1.26; Te 1.49 -1.50 -1.26; Te -1.99 -1.15 -1.25; Mo 1.29 0.74 -2.97; Te 3.15 1.82 -1.29; Mo -2.18 0.88 -3.11; Mo -0.32 -2.33 -3.11"}, "other site 1": {"energy_over_the_lowest_site_eV": 0.948, "place": "a hexagon's centre", "nearest_neighbours_A": "1 Te at 2.54, 2 Te at 2.58", "height_over_the_clean_slab's_outermost_atom_A": 1.63, "most_displaced_atom_of_the_slab": "Te, by 0.07 Å", "adatom's_Bader_charge_e": -0.34, "adatom's_Hirshfeld_moment_muB": 0.63, "cell's_moment_muB": 1.0, "highest_filled_and_lowest_empty_level_at_the_sampled_k_points_from_the_vacuum_eV": {"r²SCAN+rVV10": [-4.74, -4.18]}, "atoms_around_the_adatom_A": "Ir 0.00 0.00 0.00; Te 0.00 1.97 -1.61; Te 1.71 -1.05 -1.62; Te -1.71 -1.05 -1.62; Mo 1.77 0.98 -3.44; Mo -1.77 0.98 -3.44; Mo 0.00 -2.12 -3.45"}}, "clean_surface": {"band_edges_on_a_Γ_centred_3x3_mesh_from_the_vacuum_eV": {"r²SCAN+rVV10": [-5.07, -3.9], "HSE06+D3(BJ)": [-5.21, -3.7]}, "the_same_at_the_k_points_of_the_adatom's_runs,_which_can_miss_the_edges": {"r²SCAN+rVV10": [-5.17, -3.78], "HSE06+D3(BJ)": [-5.31, -3.57]}}, "free_atom": {"moment_muB": {"r²SCAN+rVV10": 3.0, "rev-vdW-DF2": 3.0, "PBEsol": 3.0, "HSE06+D3(BJ)": 3.0}}, "run_times": ["r²SCAN+rVV10 scan of a sheet's lattice constant in the DFT code (3 atoms): 17 s on 8 vCPUs (AMD EPYC).", "r²SCAN+rVV10 relaxation of a clean slab (48 atoms): 219 s on 16 vCPUs (AMD EPYC).", "search for sites and paths on the learned potential PET-MAD-S v1.6.0 (49 atoms): 64 s on 8 vCPUs (AMD EPYC).", "r²SCAN+rVV10 single points that steer the search in the DFT code, 4 runs (49 atoms): 16 to 28 s each on one H100.", "search for sites and paths on the learned potential PET-MAD-S v1.6.0, corrected to the DFT points so far, 4 runs (49 atoms): 75 to 125 s each on 8 vCPUs (AMD EPYC, Intel Xeon).", "r²SCAN+rVV10 points that settle a minimum, and its search for lower states, in the DFT code, 2 runs (49 atoms): 107 to 126 s each on one H100.", "r²SCAN+rVV10 points that settle a saddle, and its search for lower states, in the DFT code, 2 runs (49 atoms): 51 to 66 s each on one H100.", "r²SCAN+rVV10 single point of a clean slab, with the search for lower states, in the DFT code (48 atoms): 539 s on 16 vCPUs (Intel Xeon 6975P-C).", "r²SCAN+rVV10 states of a free atom in the DFT code (1 atoms): 242 s on 8 vCPUs (AMD EPYC).", "r²SCAN+rVV10 single point of a clean slab, for its band edges, in the DFT code (48 atoms): 10 s on 32 vCPUs (Intel Xeon).", "rev-vdW-DF2 scan of a sheet's lattice constant in the DFT code (3 atoms): 22 s on 8 vCPUs (AMD EPYC).", "rev-vdW-DF2 relaxation of a clean slab, 2 runs (48 atoms): 20 to 241 s each on 16 vCPUs (Intel Xeon 6975P-C, Intel Xeon Platinum 8488C).", "rev-vdW-DF2 single point of a clean slab, with the search for lower states, in the DFT code (48 atoms): 79 s on 16 vCPUs (AMD EPYC).", "rev-vdW-DF2 states of a free atom in the DFT code (1 atoms): 164 s on 8 vCPUs (AMD EPYC).", "rev-vdW-DF2 points that settle a minimum, and its search for lower states, in the DFT code (49 atoms): 59 s on one H100.", "rev-vdW-DF2 points that settle a saddle, and its search for lower states, in the DFT code (49 atoms): 47 s on one H100.", "PBEsol scan of a sheet's lattice constant in the DFT code (3 atoms): 17 s on 8 vCPUs (AMD EPYC).", "PBEsol relaxation of a clean slab, 2 runs (48 atoms): 15 to 191 s each on 16 vCPUs (AMD EPYC, Intel Xeon).", "PBEsol single point of a clean slab, with the search for lower states, in the DFT code (48 atoms): 82 s on 16 vCPUs (Intel Xeon).", "PBEsol states of a free atom in the DFT code (1 atoms): 30 s on 8 vCPUs (AMD EPYC).", "PBEsol points that settle a minimum, and its search for lower states, in the DFT code (49 atoms): 38 s on one H100.", "PBEsol points that settle a saddle, and its search for lower states, in the DFT code (49 atoms): 34 s on one H100.", "HSE06+D3(BJ) single point of a clean slab, with the search for lower states, in the DFT code (48 atoms): 46 s on one H100.", "HSE06+D3(BJ) states of a free atom in the DFT code (1 atoms): 198 s on 8 vCPUs (AMD EPYC).", "HSE06+D3(BJ) single point of a clean slab, for its band edges, in the DFT code (48 atoms): 9 s on one H100.", "HSE06+D3(BJ) single points, with the search for lower states, in the DFT code (49 atoms): 141 s on one H100."]}